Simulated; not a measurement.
{"formula": "C7H5KO5S", "space_group": "P-1", "property": "relaxed structure and formation energy", "method": {"name": "r²SCAN+rVV10", "program": "dft", "known_error": "On molecular and organic crystals with hydrogen in our tests, none with a Hubbard U, it put 14 formation energies 0.1 eV per atom below their measured enthalpies, and made volumes 5% too small, on average. Its competing phases and elements may have used one too. Put on one zero, their energies agreed within 0.13 meV per atom in nine of ten, but about one magnetic run in fifty ended in another state."}, "notes": ["The hull is built from a list of measured and predicted phases of these elements, in the same method. Most of those were relaxed by a learned potential and then loosely by DFT, which in a few left the potential's cell as it was.", "The formation energy leaves out zero-point energy, which matters with so much hydrogen.", "An organic compound can lie far above the hull and still keep, since its bonds change only over high barriers.", "The groups are judged by their atoms' distances, and leave out bonds to metals.", "A label such as H1 counts that element's sites, in the structure's order.", "The formation energy is relative to bcc K, H₂ molecules, graphite, O₂ molecules and orthorhombic S₈.", "Our list of phases has no other structure of this formula, so none was compared.", "The gap in r²SCAN+rVV10 is typically 20 to 30% too narrow, by our tests."], "caution": "Some of these results are doubtful; see the notes after them.", "structure": {"cell": {"a": 6.224, "b": 7.496, "c": 9.819, "alpha": 107.57, "beta": 99.72, "gamma": 101.67}, "sites": [["K", "2i", 0.2001, 0.2692, 0.0564], ["H", "2i", -0.0115, 0.8566, 0.2829], ["H", "2i", 0.0734, 0.1996, 0.487], ["H", "2i", 0.2921, 0.6282, 0.8605], ["H", "2i", 0.375, 0.2798, 0.6434], ["H", "2i", 0.4321, 0.323, 0.4095], ["C", "2i", 0.0769, 0.7811, 0.4755], ["C", "2i", 0.1112, 0.8107, 0.3475], ["C", "2i", 0.1835, 0.6946, 0.6946], ["C", "2i", 0.2378, 0.7292, 0.562], ["C", "2i", 0.3091, 0.7856, 0.3054], ["C", "2i", 0.4384, 0.7105, 0.5214], ["C", "2i", 0.4723, 0.7366, 0.3917], ["O", "2i", 0.0055, 0.706, 0.7277], ["O", "2i", 0.2277, 0.9513, 0.1139], ["O", "2i", 0.2614, 0.6219, 0.0244], ["O", "2i", 0.342, 0.6433, 0.772], ["O", "2i", 0.4004, 0.1137, 0.8384], ["S", "2i", 0.3564, 0.8177, 0.1399]], "relaxed_in": "r²SCAN+rVV10", "before_relaxation": {"source": "a measured one from the Crystallography Open Database", "space_group": "P-1", "cell": {"a": 6.311, "b": 7.54, "c": 9.887, "alpha": 103.83, "beta": 99.2, "gamma": 100.71}, "sites": [["K", "2i", 0.2068, 0.2558, 0.0465], ["H", "2i", 0.003, 0.839, 0.2962], ["H", "2i", 0.0564, 0.2071, 0.488], ["H", "2i", 0.2987, 0.6325, 0.864], ["H", "2i", 0.4036, 0.2801, 0.6242], ["H", "2i", 0.4613, 0.3198, 0.4058], ["C", "2i", 0.0747, 0.7776, 0.4843], ["C", "2i", 0.1094, 0.805, 0.355], ["C", "2i", 0.1793, 0.6953, 0.7078], ["C", "2i", 0.233, 0.7278, 0.5729], ["C", "2i", 0.3047, 0.7808, 0.3147], ["C", "2i", 0.4299, 0.7093, 0.5337], ["C", "2i", 0.465, 0.7344, 0.4033], ["O", "2i", 0.0068, 0.7113, 0.7414], ["O", "2i", 0.2203, 0.9371, 0.114], ["O", "2i", 0.2704, 0.6236, 0.0466], ["O", "2i", 0.3346, 0.6411, 0.7851], ["O", "2i", 0.4143, 0.1214, 0.8339], ["S", "2i", 0.3517, 0.8099, 0.1483]]}}, "values": {"formation_energy_eV_per_atom": -0.694, "energy_above_hull_meV_per_atom": 168, "cohesive_energy_eV_per_atom": 5.11, "band_gap_eV": 3.86, "gap_is_direct": false, "least_direct_gap_eV": 3.91, "density_g_per_cm3": 1.93, "volume_Å3_per_atom": 10.91, "magnetic_order": "none", "covalent_groups_of_non_metals_per_formula_unit": {"C7H5O5S": 1}, "dimensions_of_bonding": 3, "is_polar": false, "nearest_neighbours_Å": {"H–O": 1.0, "H–C": 1.08, "C–O": 1.22, "C–C": 1.38, "O–S": 1.45, "K–O": 2.63}, "neighbours": {"K": "7 O at 2.63 to 3.18 Å [1 more O at 3.57 Å]", "H1, H2, H4 and H5": "1 C at 1.08 Å", "H3": "1 O at 1.00 Å, facing 1 O at 1.67 Å (O–H···O 169°)", "C1, C2, C6 and C7": "1 H at 1.08 Å and 2 C at 1.38 to 1.39 Å (C–C–C 119 to 121°)", "C3": "2 O at 1.22 and 1.33 Å (123° apart) and 1 C at 1.48 Å", "C4": "3 C (2 at 1.39 and 1 at 1.48 Å)", "C5": "2 C at 1.39 Å (121° apart) and 1 S at 1.78 Å", "O1": "1 C at 1.22 Å and 1 K at 2.63 Å", "O2": "1 S at 1.46 Å and 2 K at 2.64 and 2.77 Å", "O3": "1 S at 1.49 Å and 2 K at 2.71 and 3.18 Å", "O4": "1 H at 1.00 Å, 1 C at 1.33 Å and 1 K at 2.89 Å", "O5": "1 S at 1.45 Å and 1 K at 2.73 Å", "S": "3 O (1 at 1.45, 1 at 1.46 and 1 at 1.49 Å) and 1 C at 1.78 Å"}, "shortest_distances_of_other_pairs_Å": {"K–S": 3.49}, "lowest_mixture_of_other_formulas": [{"formula": "H2O", "space_group": "R-3", "share_of_atoms": 0.395, "formation_energy_eV_per_atom": -1.067, "structure_is_from": "the Materials Project"}, {"formula": "C", "share_of_atoms": 0.355}, {"formula": "K2SO4", "space_group": "Pnma", "share_of_atoms": 0.184, "formation_energy_eV_per_atom": -2.098, "structure_is_from": "the Materials Project"}, {"formula": "CO2", "space_group": "Pa-3", "share_of_atoms": 0.04, "formation_energy_eV_per_atom": -1.384, "structure_is_from": "the Materials Project"}, {"formula": "S", "share_of_atoms": 0.026}], "energy_above_that_mixture_meV_per_atom": 168}, "measured": ["Measured at an unlisted temperature: a = 6.311 Å, b = 7.540 Å, c = 9.887 Å, α = 103.83°, β = 99.20° and γ = 100.71° (Kariuki and Jones, Acta Crystallographica C, 1995; COD 2003458). The relaxed volume is 5.5% smaller. In the measured cell, the relaxed fractional coordinates put every atom but H within 0.22 Å of its measured place, and every H within 0.29 Å. A measured place of H is often rough, above all where it was found with X-rays, which hardly see H and put it too near the atom that it is bonded to.", "Measured: volume 11.54 Å³/atom (293 K, diffraction)."], "notes_on_the_results": {"notes": ["DFT reaches this structure both by itself and after a learned potential has taken the relaxation's first steps. No distortion of lower symmetry was looked for, except any that an order of spins or orbitals brings, so the crystal may be unstable against one.", "Its volume ends 5% smaller than in the measured structure from which it began.", "No moments survive from a start with parallel spins.", "The band gap is indirect, from the zone-boundary point k = (0.5, −0.5, 0.5) to a point near k = (0.21, 0.28, −0.54). The least direct gap lies at a point near k = (0.3, 0.38, −0.53). Here k is in the reciprocal axes of the conventional cell."]}, "run_times": {"relaxation_and_ground_state": ["The learned potential PET-MAD, first guess at the structure, which DFT may not use (38 atoms): 22 s on 4 vCPUs (AMD EPYC).", "r²SCAN+rVV10 single point, 3 runs (38 atoms): from 10 s (24 k-points, spin-polarised) to 16 s (120 k-points) on 16 vCPUs (AMD EPYC), summing to 38 s.", "r²SCAN+rVV10 relaxation, 3 runs (38 atoms): from 11 s (36 k-points, 2 steps) to 30 s (18 k-points, 11 steps) on 16 vCPUs (AMD EPYC), summing to 69 s.", "r²SCAN+rVV10 single point with band energies, 3 runs (38 atoms, 36 k-points): from 12 s (bands at 30 k-points) to 19 s (bands at 118 k-points) on 16 vCPUs (AMD EPYC), summing to 47 s.", "Together these used 43 vCPU-minutes."]}}